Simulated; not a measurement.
{"formula": "Ba2NiIrIn4", "space_group": "Amm2", "property": "electric field gradients and quadrupole couplings", "method": {"name": "r²SCAN", "program": "our DFT code", "known_error": "These runs use's own PAW data, which differ from the ground state's."}, "notes": ["The gradients are for atoms at rest. Vzz is the tensor's principal value of largest size. A coupling is the size of eQVzz/h, for the isotope's tabulated quadrupole moment Q (Stone, IAEA, INDC(NDS)-0833, 2021). A site's number counts its element's sites in the structure's order.", "Spin–orbit coupling is left out, which can move the gradients at and beside Ir and In. In our tests it moved some heavy elements' by next to nothing, and Bi's in Bi₂Se₃ by over half."], "caution": "Some of these results are doubtful; see the notes after them.", "structure": {"cell": {"a": 7.938, "b": 4.471, "c": 11.756}, "sites": [["Ba", "2a", 0, 0, 0], ["Ba", "2b", 0.5, 0, 0.0937], ["Ni", "2a", 0, 0, 0.2659], ["Ir", "2b", 0.5, 0, 0.826], ["In", "4c", 0.1887, 0, 0.7152], ["In", "4c", 0.3019, 0, 0.3734]], "relaxed_in": "r²SCAN", "starting_structure": "a calculated one from the Open Quantum Materials Database"}, "values": {"sites": {"Ba1": {"Vzz_1e21_V_per_m2": 8.89, "asymmetry": 0.35, "isotope": "137Ba", "quadrupole_coupling_size_MHz": 50.8, "highest_NQR_line_MHz": 25.9}, "Ba2": {"Vzz_1e21_V_per_m2": 10.8, "asymmetry": 0.98, "isotope": "137Ba", "quadrupole_coupling_size_MHz": 61.5, "highest_NQR_line_MHz": 35.4}, "Ni": {"Vzz_1e21_V_per_m2": 2.28, "asymmetry": 0.67, "isotope": "61Ni", "quadrupole_coupling_size_MHz": 8.95, "highest_NQR_line_MHz": 4.79}, "Ir": {"Vzz_1e21_V_per_m2": 20.6, "asymmetry": 0.03, "Vzz_axis": "along c", "isotope": "191Ir", "quadrupole_coupling_size_MHz": 406, "highest_NQR_line_MHz": 203}, "In1": {"Vzz_1e21_V_per_m2": 10.2, "asymmetry": 0.27, "isotope": "115In", "quadrupole_coupling_size_MHz": 191, "highest_NQR_line_MHz": 31.7}, "In2": {"Vzz_1e21_V_per_m2": 11.7, "asymmetry": 0.25, "isotope": "115In", "quadrupole_coupling_size_MHz": 218, "highest_NQR_line_MHz": 36.2}}}, "ground_state": {"method": "r²SCAN", "program": "our DFT code", "energy_above_hull_meV_per_atom": 52, "magnetic_order": "none"}, "notes_on_the_results": {"notes": ["By Löwdin's projections in our DFT code, Ir's d orbitals hold 8.27 electrons, and dxy + dx²−y² − (dxz + dyz)/2 − dz² is −0.13, with z along the axis of Vzz. These counts move charge from anions to cations, so they compare only between sites with like neighbours, and to about 0.03 electron. A positive imbalance makes Vzz more positive, but uneven p orbitals, which aren't counted, often outweigh it.", "The gradient at Ir is less sure than the known error says.", "The gradient at Ni is less sure than the known error says. In our repeats of gradients over 0.3 × 10²¹ V/m² that passed our other checks, our DFT code's and VASP's sizes differed by over a quarter at 17 of 48 sites of Ni, against 4% of the sites of most other elements.", "At Ba1, Ba2, Ni, In1 and In2, a coarser mesh of k-points may change the gradient by up to a quarter, or by 0.04 × 10²¹ V/m² where it is small.", "Where the asymmetry is near 1, Vzz's sign and axis say little."]}, "run_times": {"this_property": ["Our DFT code, r²SCAN single point with electric field gradients (8 atoms, 1,944 k-points): 2.0 min on 4 vCPUs (Intel Xeon).", "Our DFT code, r²SCAN single point with electric field gradients on a coarser k-mesh as a check (8 atoms, 864 k-points): 1.9 min on 4 vCPUs (Intel Xeon).", "Our DFT code, r²SCAN single point (8 atoms, 540 k-points): 92 s on 4 vCPUs (Intel Xeon).", "Together these used 22 vCPU-minutes."]}}